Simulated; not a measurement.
{"property": "adsorption energy", "adsorbate": "AcOH", "adsorbate_name": "acetic acid", "adsorbate_formula": "C2H4O2", "surface": "Ru(0001), with a full layer of H in fcc hollows", "series": ["Adsorption of the carboxylic acids, RCOOH, on Ru(0001), with a full layer of H in fcc hollows, changing the group R", "Adsorption of AcOH on Ru(0001), changing how the surface is ended"], "definition": "The energy of the slab with one adsorbate, less those of the relaxed clean slab and the free adsorbate, so that a negative one means binding. It has no zero-point, thermal or spin–orbit term.", "method": "Plane-wave PAW DFT, with a dipole correction and Gaussian smearing of 0.2 eV, extrapolated to none. r²SCAN+rVV10 relaxed the slabs at a cutoff of 570 eV with a shifted 2×2 mesh, and their energies are single points with a shifted 3×3 mesh. rev-vdW-DF2 and vdW-DF2 each relaxed the lowest structure and its references again, with no search of its own (so a looser form may be lower in it) and with the slab scaled to its own lattice, at 510 eV (570 for vdW-DF2). The free adsorbate is in a box, at Γ with 0.01 eV of smearing. The DFT code's cutoffs are the middle of a smooth edge, and its single points have its search for lower electronic states. The slab's runs have no spin.", "slab": "The slab was cut from the bulk crystal, with 4 atomic layers. The lowest 2 are held at the bulk's places. Its cell has 64 Ru and 16 H, and one adsorbate on one side, which is 0.99 per nm².", "search": "The learned potential PET-MAD with D3 and another learned potential proposed poses from 240 starts and 48 further moves. DFT took a few steps in 10 trials, and went on to relax 4. The search was for the whole molecule, and didn't look for its reactions, whose products may lie much lower. Starts were put in contact, so a barrier may lie between the gas and a structure here.", "known_errors": "This sort of face wasn't checked against measurements. On others r²SCAN+rVV10 mostly bound small adsorbates too strongly, with mean errors of 23% for atoms, radicals and CO on bare metals, 31% for other molecules there and 41% on bare conducting compounds. Against the RPA on its own structures, on Cu, Ru, Mo and TiN, r²SCAN+rVV10 bound molecules more strongly by 0.42 eV on average (44%, in 38 cases), and atoms and radicals by 0.45 eV (12%, in 17). rev-vdW-DF2 did so by 21% and 13%. In 70 random cases, two searches that were at least as thorough as this one differed by over 0.05 eV in five (by up to 1.2 eV, or about 50%), and in a sixth only one of them found a minimum with the molecule whole. So a lower structure is missed in a few per cent or more. In 25 cases, 1.3 to 2 times the area moved the energy by 0.02 eV on average (1%), and 0.19 at most. On ten metallic faces two more held layers moved CO's and O's energies by 0.06 eV on average (2%), and by 0.13 at most.", "adsorption_energy_eV": {"r²SCAN+rVV10": -0.38, "rev-vdW-DF2": -0.3, "vdW-DF2": -0.3}, "agreement": "The 3 functionals agree on the sign. They span 0.08 eV, or 21% of r²SCAN+rVV10's value.", "in_r²SCAN+rVV10": {"geometry": {"about": "A bond here is a distance within 0.4 Å of the sum of two covalent radii, or 0.3 Å with H.", "binding": "No atom of it is within bonding distance of the surface, and it has no ordinary hydrogen bond.", "pair_that_comes_nearest_to_a_bond_ang": {"adsorbate O to surface Ru": 3.37}, "height_of_its_lowest_O_over_the_outermost_Ru_ang": 3.36, "its_most_changed_bonds_free_and_adsorbed_ang": {"C–O": [[1.203, 1.207], [1.356, 1.352]], "C–H": [[1.09, 1.092], [1.085, 1.086], [1.091, 1.091]], "O–H": [[0.968, 0.97]]}, "largest_move_in_the_slab_but_for_H_ang": {"Ru": 0.0}, "shortest_distance_to_its_periodic_images_ang": 6.86}, "parts_of_the_energy_eV": {"straining_the_slab": 0.0, "straining_the_adsorbate": 0.0, "joining_the_two_in_those_shapes": -0.38}, "rVV10's_term_within_the_whole_eV": -0.26, "bader_charges_e": {"net_on_the_adsorbate's_atoms": -0.02}, "dipole_of_the_free_adsorbate_debye": 1.77, "work_function_clean_and_covered_eV": [5.08, 4.84], "d_band_centre_of_the_clean_site_from_the_fermi_level_eV": {"Ru": -1.82}, "structure": {"about": "In Å, from the slab's nearest atom, with z along the outward normal.", "cell_ang": [[10.788, 0.0, 0.0], [-5.394, 9.343, 0.0], [0.0, 0.0, 28.0]], "adsorbate": ["C 2.34 -1.52 2.98", "C 1.04 -0.86 2.62", "O 0.01 -1.42 2.35", "O 1.16 0.49 2.63", "H 3.14 -1.14 2.34", "H 2.24 -2.59 2.87", "H 2.60 -1.27 4.01", "H 0.29 0.84 2.36"], "nearest_atoms_of_the_slab": ["H 0.00 0.00 0.00", "H 2.71 -0.02 0.02", "H 4.06 -2.36 0.02", "H -1.36 -2.37 0.02", "H 1.38 -2.37 0.01", "H 1.36 2.32 0.02", "H -1.34 2.31 0.02", "Ru 0.01 -1.58 -1.02", "Ru 2.70 -1.58 -1.02", "H 5.40 -0.02 0.02", "Ru 1.36 0.76 -1.02", "H 2.71 -4.69 0.02", "Ru -1.34 0.76 -1.02", "H -2.68 -0.02 0.02"]}}, "as_the_other_functionals_relaxed_it": {"rev-vdW-DF2": {"lattice_longer_by_percent": 0.5, "distance_from_its_O_to_Ru_ang": 3.51}, "vdW-DF2": {"lattice_longer_by_percent": 3.6, "distance_from_its_O_to_Ru_ang": 3.62}}, "orbital_levels_from_the_vacuum_eV": {"about": "An empty level within 1.2 eV of the vacuum is left out.", "r²SCAN+rVV10": {"free_adsorbate": {"highest_filled": -6.82}}}, "runs_below": "They are those on the slab with its adsorbate, and any that ran out of memory. The references' had like inputs, and are left out with their warnings. The first steps were stopped after six on purpose, which the DFT code can call a failure.", "run_times": ["relaxations with a learned potential, and not DFT (88 atoms): 39 s on one shared H100.", "search for poses with the learned potential PET-MAD-S 1.6.0 and D3 (88 atoms): 1,326 s on 16 vCPUs (AMD EPYC).", "r²SCAN+rVV10 first steps from several poses in the DFT code, 3 runs (88 atoms): 346 to 1,161 s each on 8 vCPUs (AMD EPYC).", "r²SCAN+rVV10 relaxation, 4 runs (88 atoms): 77 to 985 s each on 8 vCPUs (AMD EPYC).", "r²SCAN+rVV10 single point, 3 runs (88 atoms): 390 to 626 s each on 8 vCPUs (AMD EPYC).", "rev-vdW-DF2 relaxation (88 atoms): 682 s on 8 vCPUs (AMD EPYC).", "rev-vdW-DF2 single point (88 atoms): 164 s on 8 vCPUs (AMD EPYC).", "vdW-DF2 relaxation (88 atoms): 753 s on 8 vCPUs (AMD EPYC).", "vdW-DF2 single point (88 atoms): 141 s on 8 vCPUs (AMD EPYC)."]}